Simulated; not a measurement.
{"material": "amorphous Sb₃₅Ge₂₅Se₄₀", "family": "infrared chalcogenide glasses", "design": {"base": "Se", "second": "Ge", "second_percent": 25, "third": "Sb", "third_percent": 35, "fourth": null, "fourth_percent": 0}, "nominal_atomic_percent": {"Ge": 25.0, "Sb": 35.0, "Se": 40.0}, "method": "One cell of this glass, which learned potentials quenched from the melt and DFT then relaxed. One cell's values scatter about the glass's. The melts were cooled under a load, which was chosen to bring six trial glasses near their measured densities. So fast a quench leaves more disorder than a real glass has, and the composition may really crystallise or unmix. VASP then calculated the cells in r²SCAN+rVV10 at one k-point, without spin. A cell counts as relaxed if no force is over 0.15 eV/Å. A learned potential proposes how the ions follow a strain or a field, and directions in which it slides are pinned. That can leave one cell's modulus a fifth too high. The moduli are Voigt's averages, an upper bound. Neighbours are counted within 0.4 Å of the sum of their covalent radii but not across four-membered rings, and their means are over the atoms. The mean bond length averages each kind of bond's median. The formation energy is from the elements' crystals and molecules, whose runs had their own cutoff and k-meshes, with no correction. The electrons' responses are plain r²SCAN's. The spectrum is of independent electrons on a finer mesh, with the empty bands raised by HSE06's shift. Tauc's line is fitted where α is 100,000 to 400,000 per cm. The index is at 1550 nm, from that spectrum alone. The index leaves out the defects' absorption, below the Tauc gap or under 0.25 eV in r²SCAN. A nearly gapless cell's index can be a fifth from the others'.", "check_against_measurements": {"summary": "Against measurements on chalcogenide films and glasses, this method's mean error, and its root-mean-square error in a change, were: density 3% low and 4% (32 cases, and 1 with no value); Young's modulus 14% low and 20% (32 cases); index 7% high and 11% (18 cases); dielectric constant κ 4% high and 24% (8 cases, and 2 with no value); Tauc gap 22% low and 29% (27 cases). Over amorphous materials of all sorts, they were 1% high and 2% for 50 bond lengths, and 1% high and 13% for 53 coordination numbers. Between like materials the Tauc gap did no better than predicting no change. There were too few cases to judge dielectric constant κ. No formation energy or thermal conductivity was compared.", "properties": {"density": {"bar": "met", "least_change_taken_as_resolved": "10%"}, "Young's modulus": {"bar": "missed, with an error in a change of 20%, against a bar of 13% and 44% for predicting no change", "least_change_taken_as_resolved": "22%"}, "refractive index": {"bar": "missed, with an error in a change of 11%, against a bar of 3.5% and 22% for predicting no change", "least_change_taken_as_resolved": "13%"}, "mean bond length": {"bar": "missed, with an error in a change of 2.7% among films, against a bar of 2% and 22% for predicting no change", "least_change_taken_as_resolved": "4%"}, "mean coordination number": {"bar": "missed, with an error in a change of 13% (15% among films), against a bar of 10% and 69% for predicting no change", "least_change_taken_as_resolved": "17%"}}, "failed": {"Tauc gap, between like materials": "an error in a change of 29%, against a bar of 9% and 24% for predicting no change"}}, "atoms_in_the_cell": {"Ge": 24, "Sb": 34, "Se": 39}, "density_g_per_cm3": 5.351, "youngs_modulus_gpa": 33.933, "mean_coordination": 2.928, "mean_bond_length_angstrom": 2.614, "formation_energy_ev_per_atom": -0.07, "bulk_modulus_gpa": 25.726, "shear_modulus_gpa": 13.253, "failures": [], "structure_from_the_learned_potential": {"cubic_cell_side_angstrom": 14.09, "positions_angstrom": {"Ge": [[4.519, 7.006, 1.089], [11.999, 7.634, 2.506], [5.867, 10.193, 9.476], [4.899, 9.282, 7.278], [8.967, 12.18, 4.838], [0.049, 10.204, 14.056], [8.776, 5.699, 1.786], [10.292, 11.683, 6.845], [9.581, 2.09, 10.765], [11.835, 9.88, 6.061], [5.79, 0.185, 10.765], [7.428, 1.697, 9.557], [7.191, 4.642, 0.189], [6.775, 7.698, 12.523], [3.156, 12.065, 13.495], [2.253, 7.427, 9.054], [5.438, 12.975, 13.94], [7.123, 5.199, 7.654], [11.681, 9.91, 3.556], [8.468, 8.673, 7.313], [8.466, 4.17, 4.42], [0.758, 12.018, 4.057], [13.443, 6.559, 10.889], [0.56, 1.261, 8.554]], "Sb": [[1.849, 1.369, 1.887], [1.029, 13.625, 13.912], [1.212, 2.985, 5.548], [13.542, 1.609, 3.608], [11.978, 9.618, 10.461], [10.097, 13.581, 10.602], [13.069, 11.699, 2.077], [12.788, 13.82, 11.599], [8.238, 1.305, 7.023], [10.082, 3.012, 13.254], [1.491, 3.076, 10.363], [2.567, 7.735, 13.474], [10.48, 13.096, 1.422], [4.93, 11.259, 3.43], [10.72, 0.038, 7.895], [6.433, 12.871, 5.326], [2.133, 0.411, 6.522], [4.474, 2.07, 12.266], [12.298, 5.4, 4.075], [12.506, 2.281, 7.35], [9.331, 9.787, 0.003], [4.504, 8.412, 11.311], [9.884, 0.388, 3.851], [1.467, 9.582, 5.085], [3.949, 3.547, 7.903], [13.475, 5.272, 13.277], [1.789, 5.723, 2.78], [13.074, 2.722, 11.644], [9.399, 3.981, 6.894], [7.053, 0.569, 3.118], [5.085, 5.259, 5.809], [2.96, 13.456, 3.641], [11.377, 3.733, 9.579], [4.207, 12.477, 9.407]], "Se": [[4.859, 1.096, 0.568], [10.368, 7.169, 0.671], [3.073, 3.641, 3.852], [7.93, 6.455, 3.84], [6.634, 8.106, 0.799], [4.92, 4.643, 0.798], [13.573, 13.442, 5.466], [1.9, 4.95, 13.275], [6.716, 8.995, 5.698], [11.163, 7.181, 10.443], [8.375, 9.29, 11.784], [3.539, 7.263, 6.796], [10.577, 7.867, 6.533], [3.951, 6.122, 10.303], [0.469, 5.611, 8.921], [8.825, 10.721, 8.512], [10.023, 3.775, 2.639], [4.645, 1.24, 7.107], [7.696, 7.141, 8.966], [0.478, 6.489, 4.898], [6.188, 3.811, 9.505], [0.267, 8.807, 11.142], [7.76, 5.535, 12.159], [3.915, 7.446, 3.313], [13.933, 9.661, 7.148], [13.941, 7.915, 1.085], [9.32, 10.247, 3.417], [2.245, 0.793, 11.767], [7.703, 2.341, 14.056], [6.69, 11.866, 1.501], [11.552, 1.017, 0.173], [7.164, 13.054, 12.303], [2.755, 10.206, 0.826], [13.504, 4.062, 2.216], [13.984, 13.206, 9.364], [3.403, 10.95, 6.243], [2.803, 11.271, 11.289], [6.463, 2.968, 4.113], [11.531, 10.608, 12.956]]}}, "structure_relaxed_by_dft": {"cubic_cell_side_angstrom": 14.064, "positions_angstrom": {"Ge": [[4.541, 7.108, 1.087], [11.878, 7.68, 2.549], [5.849, 10.145, 9.373], [4.78, 9.188, 7.187], [8.903, 12.03, 4.79], [0.296, 9.916, 0.124], [9.025, 5.56, 1.75], [10.198, 11.538, 6.827], [9.741, 2.08, 10.766], [11.655, 9.714, 5.94], [5.927, 0.136, 10.756], [7.607, 1.595, 9.543], [7.267, 4.645, 0.266], [6.818, 7.727, 12.492], [2.937, 12.258, 13.615], [2.306, 7.361, 9.088], [5.25, 13.145, 14.054], [7.221, 5.114, 7.587], [11.655, 10.011, 3.446], [8.291, 8.563, 7.268], [8.57, 4.163, 4.513], [0.718, 12.141, 3.917], [13.409, 6.822, 10.634], [0.522, 1.143, 8.653]], "Sb": [[1.762, 1.446, 1.858], [0.664, 13.755, 13.858], [1.108, 2.978, 5.595], [13.41, 1.668, 3.585], [11.553, 9.717, 10.709], [10.272, 13.541, 10.53], [13.21, 11.926, 1.73], [12.913, 12.735, 11.389], [8.416, 1.227, 7.026], [10.123, 2.954, 13.279], [1.522, 3.055, 10.288], [2.605, 7.71, 13.358], [10.432, 13.042, 1.369], [4.736, 11.207, 3.695], [10.902, 13.995, 7.81], [6.421, 12.73, 5.502], [2.062, 0.396, 6.532], [4.626, 2.137, 12.096], [12.265, 5.402, 4.022], [12.527, 2.384, 7.492], [8.999, 10.391, 13.908], [4.522, 8.177, 11.123], [9.676, 0.317, 3.787], [1.314, 9.608, 4.9], [4.027, 3.599, 7.876], [13.535, 5.631, 13.015], [1.831, 5.616, 2.75], [13.194, 2.994, 11.878], [9.586, 3.925, 6.964], [6.774, 0.416, 3.208], [5.194, 5.172, 5.665], [2.963, 13.634, 3.674], [11.472, 3.875, 9.728], [4.195, 12.47, 9.509]], "Se": [[4.768, 1.365, 0.54], [10.445, 7.092, 0.644], [3.137, 3.608, 4.005], [8.19, 6.423, 3.79], [6.633, 8.238, 0.775], [5.0, 4.731, 0.951], [13.379, 13.436, 5.321], [2.035, 5.158, 12.998], [6.572, 8.744, 5.58], [11.054, 7.053, 10.435], [8.303, 9.366, 11.614], [3.318, 7.301, 6.784], [10.422, 7.726, 6.624], [4.064, 5.858, 10.077], [0.417, 5.749, 8.75], [8.446, 10.681, 8.358], [10.041, 3.554, 2.71], [4.531, 1.157, 7.247], [7.559, 7.072, 8.967], [0.534, 6.252, 4.919], [6.3, 3.696, 9.432], [0.018, 9.149, 10.715], [7.737, 5.537, 12.169], [3.829, 7.558, 3.285], [13.803, 9.626, 6.984], [0.071, 8.044, 1.758], [9.219, 10.185, 3.245], [2.493, 0.854, 11.427], [7.698, 2.312, 14.001], [6.544, 12.141, 1.75], [11.571, 0.906, 0.055], [7.053, 12.987, 12.496], [2.7, 10.416, 1.046], [13.428, 4.14, 2.072], [0.187, 12.889, 9.213], [3.268, 10.913, 6.188], [3.285, 11.078, 11.551], [6.482, 3.058, 4.497], [11.492, 10.232, 13.323]]}}, "run_times": ["melt and quench on a learned NEP in LAMMPS, and an anneal on PET-MAD-S 1.6, 6 runs (97 to 103 atoms): 1,069 to 1,158 s each on 4 vCPUs (AMD EPYC).", "r²SCAN+rVV10 relaxation in VASP, 6 runs (97 to 103 atoms): 406 to 969 s each on 16 vCPUs (AMD EPYC, Intel Xeon).", "r²SCAN response to a field in VASP, with no result, 2 runs: 145 to 5,416 s each on 16 vCPUs (Intel Xeon).", "r²SCAN+rVV10 elastic constants in VASP, 6 runs (97 to 103 atoms): 554 to 1,429 s each on 16 vCPUs (AMD EPYC, Intel Xeon).", "HSE06 levels in VASP, 4 runs (97 to 103 atoms): 136 to 205 s each on 16 vCPUs (AMD EPYC, Intel Xeon).", "r²SCAN optical spectrum in VASP, 4 runs (97 to 103 atoms): 341 to 523 s each on 16 vCPUs (AMD EPYC, Intel Xeon).", "r²SCAN response to a field in VASP, 2 runs (103 atoms): 1,503 to 2,005 s each on 16 vCPUs (AMD EPYC).", "r²SCAN+rVV10 force constants in VASP, 2 runs (103 atoms): 646 to 710 s each on 16 vCPUs (AMD EPYC)."]}